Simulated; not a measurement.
{"formula": "FeAl", "space_group": "Imma", "property": "relaxed structure and formation energy", "method": {"name": "r²SCAN", "program": "dft", "known_error": "On magnetic metals in our tests, it missed measured formation enthalpies by 0.08 eV per atom and volumes by 2% on average. Its competing phases and elements may have used any of our builds. Put on one zero, their energies agreed within 0.13 meV per atom in nine of ten, but about one magnetic run in fifty ended in another state."}, "notes": ["A learned potential took the relaxation's first steps, and DFT finished it. No distortion of lower symmetry was looked for, except any that an order of spins or orbitals brings, so the crystal may be unstable against one.", "The hull is built from a list of measured and predicted phases of these elements, in the same method. Most of those were relaxed by a learned potential and then loosely by DFT, which in a few left the potential's cell as it was.", "In our tests the cohesive energies of 22 transition metals missed by 0.4 eV per atom on average, and a compound carries its elements' errors in proportion.", "The states at the Fermi level are averaged over about 0.1 eV.", "The formation energy is relative to ferromagnetic bcc Fe and fcc Al.", "r²SCAN puts the magnetic metals Cr, Fe and Co too low in energy beside many of their compounds, so one that has been made can seem unstable, most of all where that element is among its competing phases. In our tests, the formation energies of CoSb, Co₂P, Zr₂Co, HfCo₂, FeGe, FeSi and Cr₃Si lay about 0.1 to 0.2 eV per atom above measured ones, but those of Pt's alloys with Cr or Fe (CrPt₃, FePt, FePt₃ and Fe₃Pt) lay about as far below.", "A non-collinear magnetic order, of which none was calculated, may be lower.", "r²SCAN can give a metal moments that are too large, or that the real one lacks, and can choose the wrong order."], "caution": "Some of these results are doubtful; see the notes after them.", "structure": {"cell": {"a": 3.106, "b": 4.005, "c": 8.205}, "sites": [["Fe", "4e", 0, 0.25, 0.1391], ["Al", "4e", 0, 0.25, 0.6141]], "relaxed_in": "r²SCAN", "before_relaxation": {"source": "a calculated one from the Alexandria database", "space_group": "Imma", "cell": {"a": 3.138, "b": 3.97, "c": 8.131}, "sites": [["Fe", "4e", 0, 0.25, 0.1355], ["Al", "4e", 0, 0.25, 0.6146]]}}, "values": {"formation_energy_eV_per_atom": -0.24, "energy_above_hull_meV_per_atom": 4, "cohesive_energy_eV_per_atom": 4.37, "band_gap_eV": 0.0, "states_at_fermi_level_per_eV_per_atom": 0.41, "unenhanced_sommerfeld_coefficient_mJ_per_K2_per_mol_of_atoms": 0.96, "density_g_per_cm3": 5.39, "volume_Å3_per_atom": 12.76, "magnetic_order": "antiferromagnetic", "kind_of_order_is_decided_in_this_method": true, "net_moment_μB_per_formula_unit": 0.0, "dimensions_of_bonding": 3, "is_polar": false, "nearest_neighbours_Å": {"Fe–Fe": 2.39, "Fe–Al": 2.54}, "neighbours": {"Fe": "2 Fe at 2.39 Å and 8 Al (4 at 2.54, 2 at 2.59 and 2 at 2.85 Å)", "Al": "8 Fe (4 at 2.54, 2 at 2.59 and 2 at 2.85 Å) and 4 Al (2 at 2.72 and 2 at 2.74 Å)"}, "lowest_mixture_of_other_formulas": [{"formula": "Fe3Al4", "space_group": "C2/m", "share_of_atoms": 0.7, "formation_energy_eV_per_atom": -0.251, "structure_is_by_analogy": true}, {"formula": "Fe2Al", "space_group": "P-3m1", "share_of_atoms": 0.3, "formation_energy_eV_per_atom": -0.227, "structure_is_from": "Alexandria"}], "energy_above_that_mixture_meV_per_atom": 4}, "measured": ["Measured on AlFe (Pm-3m): band gap 0 eV (metallic, no gap).", "Measured on FeAl (Pm-3m): density 5.56 g/cm³.", "Measured on FeAl (Pm-3m): density 5.6 g/cm³.", "Measured on FeAl (Pm-3m): density 5.585 g/cm³ (X-ray).", "Measured on AlFe (Pm-3m): formation enthalpy -51.1 kJ/mol (298 K).", "Measured on FeAl (Pm-3m): formation enthalpy -50 kJ/mol, or -0.26 eV/atom (thermochemical measurement).", "Measured on FeAl (B2, Pm-3m): formation enthalpy -50 kJ/mol.", "Measured on AlFe (Pm-3m): volume 12.32 Å³/atom (diffraction)."], "notes_on_the_results": {"notes": ["Another structure of this formula, one built by analogy with a form of FeGa, in space group R-3m, lies 7 meV per atom above the crystal.", "Another structure of this formula, one from the Materials Project in space group P4/mmm, lies 41 meV per atom above the crystal.", "In its magnetic order, a distortion strains the crystal by up to 1.0%, which is averaged out in the structure that is given."]}, "run_times": {"relaxation_and_ground_state": ["The learned potential PET-OMat, first guess at the structure, which DFT may not use (4 atoms): 13 s on 4 vCPUs (Intel Xeon).", "r²SCAN single point, 13 runs: from 6 s (4 atoms, 200 k-points, spin-polarised) to 13 s (8 atoms, 480 k-points, spin-polarised, light settings) on 4 vCPUs (AMD EPYC), summing to 2.2 min.", "r²SCAN single point, 10 runs (spin-polarised): from 6 s (8 atoms, 480 k-points, light settings) to 18 s (8 atoms, 2,304 k-points) on 16 vCPUs (AMD EPYC), summing to 89 s.", "r²SCAN relaxation, 6 runs (spin-polarised): from 8 s (4 atoms, 800 k-points, 8 steps) to 26 s (4 atoms, 4,320 k-points, 7 steps) on 16 vCPUs (AMD EPYC), summing to 92 s.", "r²SCAN single point with band energies (8 atoms, 2,304 k-points, bands at 571 k-points, spin-polarised): 26 s on 16 vCPUs (AMD EPYC).", "Together these used 65 vCPU-minutes."]}}